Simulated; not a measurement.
{"step": "Ni(tmeda)Cl2* + H* → Ni(tmeda)Cl* + HCl*", "abbreviations": {"tmeda": "tetramethylethylenediamine, C6H16N2"}, "face": "NiSi(010)", "about": "Part of a network of reactions for the thermal atomic layer deposition of NiSi on itself. The slab was cut from the crystal at rev-vdW-DF2's lattice (a = 5.156, b = 3.364, c = 5.600 Å), and is 6.7 Å thick, with its lowest 40% of atoms held and Ni and Si outermost. In rev-vdW-DF2 its surface energy is 16% above that of the lowest face that was tried, (111), at chemical potentials midway between those of the film's equilibria with its two neighbouring solids. In rev-vdW-DF2's tests of this slab with Cl, CO and an adatom, a finer k-mesh than the energies' moved an energy of adsorption by up to 0.01 eV (0.9%), a wider cell (where the site was the same) by 0.05 eV (3.9%), and more held layers by 0.03 eV (2.3%), where the percentages are of those energies' mean size. Large adsorbates in the wide cell also shift the top atoms sideways, by up to 0.5 Å, which those tests don't cover. ", "method": "Plane-wave PAW DFT in our DFT code. rev-vdW-DF2 made the structures and vibrations, from starts that learned potentials proposed, and r²SCAN+rVV10, optB88-vdW and RPBE are single points on those structures. optB88-vdW is close kin to rev-vdW-DF2, so their agreement shows little, and RPBE has no dispersion, so it binds large fragments too weakly. A star marks what is adsorbed. Each fragment is alone in its cell on a clean face, where a film that grows is crowded and rough. Energies are electronic, with no zero-point energy unless they say so. The slab is Ni60Si60, with its lowest 48 atoms held, in a cell of 1.73 nm² by 25 Å, with a dipole correction. Its k-mesh is 2×2 shifted for structures and 3×3 shifted for energies, which are extrapolated from a Gaussian smearing of 0.2 eV. Each energy had a search for lower electronic states. rev-vdW-DF2's also tested for a magnet, and the other methods have spin only where it found one. Reactants and products are each at their lowest found, and apart, from runs that aren't among those timed here. For a metal complex that any cycle doses, a whole silane, H2, O2, O3 and N2O, that is only among the forms in which it lands from the gas.", "search": "The learned potential PET-MAD began 36 scans and 80 guesses with the bonds half made, and refined the lowest.", "known_errors": ["Against 9 binding energies of H, O and small molecules on Ru, Rh and Ir, derived from measurements, the mean absolute error was 0.33 eV (29% of the mean size) in rev-vdW-DF2, 0.49 (43%) in r²SCAN+rVV10, 0.33 (29%) in optB88-vdW and 0.29 (25%) in RPBE. In rev-vdW-DF2, all of them were too strong. RPBE's error is mostly that of NH₃ and two alkanes, which it binds too weakly or not at all. In rev-vdW-DF2, 7 differences between them of over 0.2 eV (0.61 on average) were 25% off, and 100% had the right sign. So rev-vdW-DF2 missed our pass mark (0.2 eV and 25%, with differences under 50% off and 85% right in sign). Trends between faces are barely tested. No measured case had a halogen, a precursor or a large ligand, or was on Mo or a compound.", "In all 26 whole reactions that were checked against tabulated enthalpies (of metal halides, carbonyls and RuO₄), all four methods put the way from the gaseous precursor to the film too far uphill, by a mean 1.6 to 1.9 eV a molecule (47% to 57% of the mean size). Their spread doesn't show this error, and how it's shared among the steps is unknown.", "A random 162 steps were searched again on PET-MAD alone, about three times as hard and from another seed. In rev-vdW-DF2 its top was over 0.1 eV lower (about 14% of a typical barrier) in 24, and that much higher in 11. Only 10 of the lower ones were converged saddles that lead to the products, and those were at most 0.5 eV lower.", "As a test of the program alone, VASP made r²SCAN+rVV10 single points on the same structures for 1099 steps of smaller fragments without spin. Its barriers differed from our DFT code's by a mean 0.004 eV (0.6% of their mean size), and by at most 0.03."], "outcome": "Its barrier is unknown, which doesn't show that the step is slow. The search with the potential found no path from these reactants to these products.", "reaction_energy_eV": {"rev-vdW-DF2": 0.85, "r²SCAN+rVV10": 1.01, "optB88-vdW": 0.87, "RPBE": 0.77, "range": "0.24 eV, 27% of their mean size (0.16 eV without RPBE)", "signs": "agree"}, "notes": ["Whatever has over nine atoms other than H is in a wider cell than the rest. Each energy is taken against its own cell's clean slab."], "run_times": ["a search for a fragment's poses with the learned potential PET-MAD (147 atoms): 2,818 s on 16 vCPUs (AMD EPYC).", "a search for a step's saddles with the learned potential PET-MAD (148 atoms): 7,677 s on 16 vCPUs (AMD EPYC)."]}